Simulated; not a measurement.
{"formula": "SiS2", "space_group": "P2_1/c", "property": "band gap under pressure", "method": {"name": "r²SCAN+rVV10, from cells of slightly less and more volume with the shape and atoms relaxed, at 0 K", "program": "dft", "known_error": "In our tests of r²SCAN on nine mostly stiff crystals without moments, the gap's dE/d ln V was on average 1.0 eV from the measured one and its dE/dP 7 meV per GPa, though a soft crystal's error per GPa can be many times that."}, "notes": ["Its molecules, chains or layers are only weakly bound to one another, so the modulus, and any slope per GPa, is rough.", "The remaining notes are on the crystal's structure and ground state.", "A crystal with this formula and space group has been made, but this one began from another, predicted structure, and needn't have the same arrangement of atoms.", "The gap in r²SCAN+rVV10 is typically 20 to 30% too narrow, by our tests."], "values": {"gap_slope_with_pressure_meV_per_GPa": -67.0, "gap_slope_with_log_volume_eV": 1.04, "least_direct_gap_slope_with_log_volume_eV": 1.14, "hydrostatic_bulk_modulus_GPa": 15.5}, "structure": {"cell": {"a": 6.073, "b": 16.091, "c": 5.876, "beta": 101.71}, "sites": [["Si", "4e", 0.1227, 0.0642, 0.1226], ["Si", "4e", 0.365, 0.1947, 0.3569], ["S", "4e", 0.0074, 0.047, 0.758], ["S", "4e", -0.0112, 0.6797, 0.2608], ["S", "4e", 0.4905, 0.1953, 0.7248], ["S", "4e", 0.4764, 0.0787, 0.2447]], "relaxed_in": "r²SCAN+rVV10", "starting_structure": "a guess, made by putting other elements into another crystal's structure, and relaxing or resizing it with learned potentials"}, "ground_state": {"method": "r²SCAN+rVV10", "program": "dft", "energy_above_hull_meV_per_atom": 0, "band_gap_eV": 3.55, "magnetic_order": "none"}, "notes_on_the_results": {"notes": ["With 2% less and more volume (steps of 0.02 in ln V), and the shape and atoms relaxed, the pressure changes by +0.34 and −0.28 GPa, which is a bulk modulus of 15.5 GPa. Each 1% of volume changes a by 0.41%, b by 0.40% and c by 0.17%, and the angles too.", "The r²SCAN+rVV10 gap changes by −22 meV when squeezed and by +19 meV when stretched, so dE/d ln V is 1.04 eV and dE/dP is −67.0 meV per GPa.", "The least direct gap changes by −24 meV when squeezed and by +22 meV when stretched, so its dE/d ln V is 1.14 eV and its dE/dP is −73.8 meV per GPa."]}, "run_times": {"this_property": ["r²SCAN+rVV10 relaxation in a fixed cell, 9 runs (24 atoms, 72 k-points): from 13 s (1 step) to 36 s (6 steps) on 16 vCPUs (AMD EPYC), summing to 3.3 min.", "r²SCAN+rVV10 single point with band energies, 3 runs (24 atoms, bands at 39 k-points): from 11 s (18 k-points) to 14 s (16 k-points) on 16 vCPUs (AMD EPYC), summing to 37 s.", "Together these used 63 vCPU-minutes."]}}